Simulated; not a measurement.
{"formula": "Ba2AgSi3", "space_group": "Fddd", "property": "point defect", "of": {"defect": "interstitial H"}, "method": {"name": "r²SCAN supercell at one k-point, searched from several starting structures in PBEsol, corrected for its size, and set against HSE06's band edges", "program": "VASP 6.6.1, with our DFT code for the band edges and the permittivity, and pydefect 0.10.1 for the correction", "known_error": "Hydrogen's levels were 0.07 eV from measured ones on average in eight semiconductors; formation energies were 0.5 eV off for Schottky and Frenkel pairs, nearly all in halides, and a like calculation of neutral oxygen vacancies was 0.8 eV off; those tests had no host whose gap r²SCAN closes."}, "notes": ["Charges from +1 to −1 were calculated, in a supercell of 72 atoms whose images lie 12.4 Å apart. There, at one mean-value k-point, away from Γ, VASP relaxed 13 defect structures with PBEsol, and then, with r²SCAN, the best at each charge that the defect held. A relaxation stops, often at its first step in the second functional, once it is predicted to gain under 4 meV more in the first or 8 meV in the second, and that gain is counted. One that runs out of steps may have up to 50 meV left. The size correction (after Kumagai and Oba) uses a static permittivity of 27 to 41 by axis, from our DFT code's perturbation theory with r²SCAN. That functional gives this crystal a direct gap of only 0.11 eV, so the permittivity is a rough one, from a coarse k-mesh that avoids the points of high symmetry.", "Aligned by the mean electrostatic potential, HSE06's valence-band top lies 0.11 eV below r²SCAN's, and its conduction-band bottom 0.01 eV below r²SCAN's, whose gap is 0.07 eV with the supercell's settings. Unless it is said below, a deep level stays put while those edges move, so its depth changes by that edge's shift.", "H₂ is taken as no richer than at 1000 K and 1 bar, and all else is at 0 K.", "Only its likeliest places were calculated, so a lower one may have been missed. Only the nearest neighbours are listed, so longer bonds may be left out.", "The remaining notes are on the crystal's structure and ground state.", "In an intermetallic compound, boride, carbide or silicide of a transition metal, the gap in r²SCAN can be too wide as well as too narrow."], "caution": "The crystal's structure or ground state is in some doubt; see the notes after the results.", "structure": {"origin_choice": 2, "cell": {"a": 8.615, "b": 14.934, "c": 19.893}, "sites": [["Ba", "16g", 0.125, 0.125, 0.0006], ["Ba", "16g", 0.125, 0.125, 0.5004], ["Ag", "16f", 0.125, 0.292, 0.125], ["Si", "16f", 0.125, 0.4653, 0.125], ["Si", "32h", 0.114, 0.2953, 0.878]], "relaxed_in": "r²SCAN", "starting_structure": "a measured one from the Crystallography Open Database"}, "values": {"host_band_gap_eV": 0.17, "stable_charges": [1, 0], "transition_levels": [{"charges": "+1/0", "above_valence_band_eV": 0.16, "below_conduction_band_eV": 0.01, "kind": "shallow donor"}], "formation_energy_with_fermi_level_at_valence_band_top_eV": {"+1": 0.53, "0": 0.69, "-1": 1.14}, "formation_energy_with_fermi_level_in_mid_gap_eV": 0.62, "growth_for_these_energies": {"favours_the_defect": "most", "chemical_potentials_from_elements_at_0_K_eV": {"H": -0.71}, "in_equilibrium_with": ["H₂ gas at 1000 K and 1 bar"]}}, "ground_state": {"method": "r²SCAN", "program": "our DFT code", "energy_above_hull_meV_per_atom": 0, "magnetic_order": "none"}, "notes_on_the_results": {"notes": ["The level (+1/0) is shallow: no deeper state of its electron was found by a search that began in PBEsol, and a hydrogen-like model with a calculated band mass of 0.79 free-electron masses binds it by roughly 0.011 eV. No negative state was found to be stable in the gap (though the crossing (+1/−1) lies only 0.13 eV inside the conduction band).", "At a charge of +1, it has 1 Si at 1.55 Å.", "At a charge of −1 it or the atoms near it can rearrange, but the best such structure that was found misses being stable by 0.28 eV where it comes nearest: it has 1 Si at 1.60 Å.", "The remaining notes are on the crystal's structure and ground state.", "Learned potentials relaxed some other structures of this formula and put them higher, and DFT didn't calculate them, so one may still be lower."]}, "run_times": {"this_property": ["Our DFT code, r²SCAN single point (24 atoms, 3×3×3 k-mesh): 19 s on 4 vCPUs (AMD EPYC).", "Our DFT code, HSE06 single point with band energies, 3 runs (24 atoms, 45 k-points): from 5.8 min (bands at 2 k-points) to 7.0 min (bands at 4 k-points) on 32 vCPUs (AMD EPYC), summing to 19 min.", "Our DFT code, r²SCAN single point with band energies (24 atoms, 45 k-points, bands at 4 k-points): 13 s on 16 vCPUs (AMD EPYC).", "Our DFT code, r²SCAN DFPT permittivity and Born charges with their ground state (24 atoms, 3×3×3 k-mesh): 11 min on 16 vCPUs (AMD EPYC).", "Our DFT code, r²SCAN DFPT Γ-point phonons with their ground state (24 atoms, 3×3×3 k-mesh): 77 min on 16 vCPUs (AMD EPYC).", "pydefect, finite-size charge corrections, 13 runs: 2 to 4 s each on 4 vCPUs (Intel Xeon), summing to 38 s.", "Its runs, timed or not, include those on the perfect crystal, and any on an element, but not those behind its hull of competing phases."]}}